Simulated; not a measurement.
{"formula": "Ba3Mn2V4O14F2", "space_group": "C2/m", "property": "altermagnetism and spin splitting", "method": {"name": "r²SCAN+U (U = 1.7 eV on Mn and 1 eV on V)", "program": "dft", "known_error": "Its classing of a given order agreed with a second analysis for all 137 antiferromagnets in our tests, so it is as sure as the calculated order and structure."}, "notes": ["The remaining notes are on the crystal's structure and ground state.", "In our tests on oxides of divalent Mn or Ni, the gap in r²SCAN with a U was mostly too narrow, by up to 1.8 eV.", "r²SCAN+U can choose the wrong magnetic order, or give one to a crystal that really has none."], "structure": {"cell": {"a": 14.394, "b": 5.51, "c": 9.628, "beta": 107.06}, "sites": [["Ba", "2a", 0, 0, 0], ["Ba", "4i", 0.3941, 0, 0.6359], ["Mn", "4i", 0.1003, 0, 0.6603], ["V", "4i", 0.2376, 0, 0.2795], ["V", "4i", 0.3699, 0, 0.0892], ["O", "4i", 0.1208, 0, 0.2778], ["O", "4i", 0.2457, 0, 0.0964], ["O", "4i", 0.3869, 0, 0.925], ["O", "8j", 0.0729, 0.256, 0.8151], ["O", "8j", 0.2074, 0.2516, 0.6293], ["F", "4h", 0, 0.231, 0.5]], "relaxed_in": "r²SCAN+U (U = 1.7 eV on Mn and 1 eV on V)", "starting_structure": "a calculated one from the Open Quantum Materials Database"}, "values": {"is_altermagnet": false, "largest_spin_moment_within_a_sphere_μB": 4.24}, "ground_state": {"method": "r²SCAN+U", "program": "dft", "energy_above_hull_meV_per_atom": 0, "magnetic_order": "antiferromagnetic"}, "notes_on_the_results": {"notes": ["In the calculated order, spins are opposed in all of the Mn–Mn pairs at 3.56 Å. The real crystal's pattern can be another.", "It isn't an altermagnet, since a translation takes one spin's atoms to the other's, which makes the two spins' bands the same at every k-point. None of the orders that were searched is one."]}}